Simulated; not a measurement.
{"formula": "Ca2AuZn", "space_group": "Amm2", "property": "electric field gradients and quadrupole couplings", "method": {"name": "r²SCAN", "program": "dft", "known_error": "These runs use's own PAW data, which differ from the ground state's."}, "notes": ["The gradients are for atoms at rest. Vzz is the tensor's principal value of largest size. A coupling is the size of eQVzz/h, for the isotope's tabulated quadrupole moment Q (Stone, IAEA, INDC(NDS)-0833, 2021). A site's number counts its element's sites in the structure's order.", "Spin–orbit coupling is left out, which can move the gradients at and beside Au. In our tests it moved some heavy elements' by next to nothing, and Bi's in Bi₂Se₃ by over half."], "caution": "Some of these results are doubtful; see the notes after them.", "values": {"sites": {"Ca1": {"Vzz_1e21_V_per_m2": 0.41, "asymmetry": 0.27, "isotope": "43Ca", "quadrupole_coupling_size_MHz": 0.402, "highest_NQR_line_MHz": 0.085}, "Ca2": {"Vzz_1e21_V_per_m2": -1.12, "asymmetry": 0.82, "isotope": "43Ca", "quadrupole_coupling_size_MHz": 1.1, "highest_NQR_line_MHz": 0.219}, "Au": {"Vzz_1e21_V_per_m2": 17.1, "asymmetry": 0.66, "Vzz_axis": "along b", "isotope": "197Au", "quadrupole_coupling_size_MHz": 226, "highest_NQR_line_MHz": 121}, "Zn": {"Vzz_1e21_V_per_m2": 3.92, "asymmetry": 0.42, "isotope": "67Zn", "quadrupole_coupling_size_MHz": 11.6, "highest_NQR_line_MHz": 3.36}}}, "structure": {"cell": {"a": 4.409, "b": 4.196, "c": 11.094}, "sites": [["Ca", "2a", 0, 0, 0], ["Ca", "2b", 0.5, 0, 0.2879], ["Au", "2a", 0, 0, 0.7123], ["Zn", "2b", 0.5, 0, 0.5788]], "relaxed_in": "r²SCAN", "starting_structure": "a calculated one from the Alexandria database"}, "ground_state": {"method": "r²SCAN", "program": "dft", "energy_above_hull_meV_per_atom": 21, "magnetic_order": "none"}, "notes_on_the_results": {"notes": ["By Löwdin's projections in the DFT code, Au's d orbitals hold 9.72 electrons, and dxy + dx²−y² − (dxz + dyz)/2 − dz² is −0.01, with z along the axis of Vzz. These counts move charge from anions to cations, so they compare only between sites with like neighbours, and to about 0.03 electron. A positive imbalance makes Vzz more positive, but uneven p orbitals, which aren't counted, often outweigh it.", "The gradient at Au is less sure than the known error says. Those of linear gold(I) were 11 to 38% too small, and those of square-planar gold(III) up to 1.9 mm/s off, most of all where the measured one is near zero.", "At Ca1, Ca2 and Zn, a coarser mesh of k-points may change the gradient by up to a quarter, or by 0.04 × 10²¹ V/m² where it is small.", "Where the asymmetry is near 1, Vzz's sign and axis say little."]}, "run_times": {"this_property": ["r²SCAN single point with electric field gradients (4 atoms, 10,164 k-points): 4.0 min on 4 vCPUs (Intel Xeon).", "r²SCAN single point with electric field gradients on a coarser k-mesh as a check (4 atoms, 3,840 k-points): 2.4 min on 4 vCPUs (Intel Xeon).", "r²SCAN single point (4 atoms, 2,112 k-points): 48 s on 4 vCPUs (AMD EPYC).", "Together these used 29 vCPU-minutes."]}}